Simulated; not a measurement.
{"formula": "Y6PdBi2", "space_group": "P-62m", "property": "electric field gradients and quadrupole couplings", "method": {"name": "r²SCAN+rVV10", "program": "our DFT code", "known_error": "In our tests on 74 crystals, none a known magnet or with a U, 83 quadrupole couplings lay typically 10% from the measured ones, but small ones can be far off, and in four salts with nearly degenerate d orbitals Fe's Mössbauer splittings were mostly 1.6 to 3 times too large."}, "notes": ["The gradients are for atoms at rest. Vzz is the tensor's principal value of largest size. A coupling is the size of eQVzz/h, for the isotope's tabulated quadrupole moment Q (Stone, IAEA, INDC(NDS)-0833, 2021, and for Bi arXiv:2503.19488). A site's number counts its element's sites in the structure's order. The gradients are calculated with harder PAW data than usual, which can change the gradients at elements other than Bi by about a tenth.", "Spin–orbit coupling is left out, which can move the gradients at and beside Bi. In our tests it moved some heavy elements' by next to nothing, and Bi's in Bi₂Se₃ by over half.", "The gradient at Pd is what is left of large parts that cancel. In our repeats of gradients over 0.3 × 10²¹ V/m² that passed our other checks, our DFT code's and VASP's sizes differed by over a quarter at 3 of 36 sites of Pd and 12 of 55 of Pt.", "The gradients are those of the magnetic state, whose order, uneven filling of the orbitals or slight distortion can give a site a gradient or an asymmetry that the structure's symmetry forbids. Where it makes a site's atoms differ, the largest is given. An NQR line leaves out the hyperfine field of that order, which would split it.", "The remaining notes are on the crystal's structure and ground state.", "r²SCAN+rVV10 can give a metal moments that are too large, or that the real one lacks, and can choose the wrong order."], "caution": "Some of these results are doubtful; see the notes after them.", "values": {"sites": {"Y1": {"Vzz_1e21_V_per_m2": -2.7, "asymmetry": 0.65}, "Y2": {"Vzz_1e21_V_per_m2": -3.51, "asymmetry": 0.81}, "Pd": {"Vzz_1e21_V_per_m2": 13.4, "asymmetry": 0.0, "isotope": "105Pd", "quadrupole_coupling_size_MHz": 213, "highest_NQR_line_MHz": 64.0}, "Bi": {"Vzz_1e21_V_per_m2": -7.72, "asymmetry": 0.0, "Vzz_axis": "along c", "isotope": "209Bi", "quadrupole_coupling_size_MHz": 78.8, "highest_NQR_line_MHz": 13.1}}}, "structure": {"cell": {"a": 8.427, "c": 4.138}, "sites": [["Y", "3f", 0.4033, 0, 0], ["Y", "3g", 0.759, 0, 0.5], ["Pd", "1a", 0, 0, 0], ["Bi", "2d", "1/3", "2/3", 0.5]], "relaxed_in": "r²SCAN+rVV10", "starting_structure": "a calculated one from the Alexandria database"}, "ground_state": {"method": "r²SCAN+rVV10", "program": "our DFT code", "energy_above_hull_meV_per_atom": 0, "magnetic_order": "ferromagnetic"}, "notes_on_the_results": {"notes": ["By Löwdin's projections, Bi's p orbital along the axis of Vzz holds 1.31 electrons, and the two across it 1.29 each on average. These counts move charge from anions to cations, so they compare only between sites with like neighbours, and to about 0.03 electron. In our tests an imbalance of under 0.2 electron followed the gradient poorly.", "At Y1, Y2 and Pd, a coarser mesh of k-points may change the gradient by up to a quarter, or by 0.04 × 10²¹ V/m² where it is small.", "Where the asymmetry is near 1, Vzz's sign and axis say little."]}, "run_times": {"this_property": ["Our DFT code, r²SCAN+rVV10 single point with electric field gradients, 2 runs (9 atoms, spin-polarised, 800 eV cutoff): 2.8 min (960 k-points) and 4.5 min (2,000 k-points) on 16 vCPUs (AMD EPYC).", "Our DFT code, r²SCAN+rVV10 single point (9 atoms, 432 k-points, spin-polarised): 50 s on 16 vCPUs (AMD EPYC).", "Together these used 2.2 vCPU-hours."]}}